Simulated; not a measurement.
{"formula": "Ni8Zn2Sn", "space_group": "C2/m", "property": "magnetocrystalline anisotropy and orbital moments", "method": {"name": "r²SCAN with spin–orbit coupling, in the projected form, by second variation, summed by tetrahedra, without the spins' canting", "program": "dft", "known_error": "On 20 ferromagnetic metals in our tests, given their measured structures and orders, it had the measured easy direction for 16 and the anisotropy constant within a factor of two for 10, but another order can reverse its sign. r²SCAN has no unique form for spins that can tilt. On 60 random magnets with small cells, in the DFT code but with smearing, older PAW data and coarser k-meshes, the spin–orbit part in its multicollinear form, which we trust less, differed from the projected form's by a median of 21%, and had the other sign for 6."}, "notes": ["The anisotropy field is 2K/M, the magnetic hardness is √(K/μ₀M²), and the bound on the energy product is for a coercivity as large as that field.", "The anisotropy is for 0 K, and includes the dipolar energy. We haven't tested the orbital moments against measurements.", "An element's sites are numbered as they come in the structure."], "caution": "The crystal's structure or ground state is in some doubt; see the notes after the results.", "structure": {"cell": {"a": 12.899, "b": 3.64, "c": 5.656, "beta": 105.31}, "sites": [["Ni", "4i", 0.0919, 0, 0.4656], ["Ni", "4i", 0.1845, 0, 0.9109], ["Ni", "4i", 0.3585, 0, 0.8084], ["Ni", "4i", 0.4544, 0, 0.2849], ["Zn", "4i", 0.2746, 0, 0.3561], ["Sn", "2a", 0, 0, 0]], "relaxed_in": "r²SCAN", "starting_structure": "a calculated one from the Alexandria database"}, "values": {"anisotropy_constant_MJ_per_m3": 0.38, "anisotropy_energy_meV_per_magnetic_atom": 0.038, "easy_axis": "[−0.42 0 1]", "hard_axis": "b", "direction_is_clear_of_the_k_point_error": true, "anisotropy_field_T": 4.6, "magnetic_hardness_parameter": 3.34, "bound_on_the_energy_product_kJ_per_m3": 9, "spin_magnetisation_T": 0.21, "orbital_moments_μB": {"spins along [−0.42 0 1]": {"Ni1": 0.022, "Ni2": 0.033, "Ni3": 0.021, "Ni4": 0.026}, "spins along [0.45 0 1]": {"Ni1": 0.032, "Ni2": 0.023, "Ni3": 0.034, "Ni4": 0.016}}}, "ground_state": {"method": "r²SCAN", "program": "dft", "energy_above_hull_meV_per_atom": 46, "magnetic_order": "ferromagnetic", "kind_of_order_is_decided_in_this_method": false}, "notes_on_the_results": {"notes": ["Spin–orbit coupling is added to the collinear state by second variation. In r²SCAN the spin moments within atomic spheres are Ni1 0.33, Ni2 0.38, Ni3 0.32, Ni4 0.28 μB.", "The easiest direction is [−0.42 0 1]. Spins along [0.45 0 1] cost 0.0381 meV per magnetic atom more, and along b, the hardest, 0.0400. The barrier between the first two is K = 0.381 MJ/m³, to within about 0.019 from the k-points and how they are summed.", "In meV per magnetic atom, the energy along [0.45 0 1] less that along [−0.42 0 1] is made of +0.0343 from spin–orbit coupling in second variation with smearing, +0.0038 from removing the smearing and +0.0000 from the dipolar fields between the atoms (without a sample's shape). Half the change in each element's spin–orbit energy is Ni +0.0353, Zn −0.0008, Sn −0.0011. That splits what two elements cause together equally between them, and would add up to the first part if second order were exact.", "Orbital moments are means over a site's atoms, projected on orthogonalised (Löwdin) atomic orbitals, in second variation, and positive where parallel to the atom's spin.", "The dipolar part is summed over the spin density of the run without spin–orbit coupling. It leaves out each atom's field on itself, taking an atom to be all the points that lie nearest to it.", "In its projected form, r²SCAN sees the spin density only along the direction that is being tested, so a tilt of the spins away from that direction has no exchange field. Symmetry lets the spins cant when they lie along some of these directions. The projected form leaves out the energy of that canting, which can exceed the whole anisotropy, and reverse its sign.", "The finest k-mesh has 2,688 points. The directions' energies are summed on it by tetrahedra, which have no smearing but converge more slowly with the k-mesh. The density, the spin and orbital moments and the elements' shares have a Gaussian smearing of 0.1 eV. The PAW data and the cutoff, of 528 eV, are the defaults of the DFT code.", "The remaining notes are on the crystal's structure and ground state.", "The magnetic order is undecided, since the lowest states are too close to rank with confidence. DFT often gives a metal weak moments that the real one lacks, so this one's may not be real."]}, "run_times": {"this_property": ["r²SCAN single point (11 atoms, 336 k-points, spin-polarised): 21 s on 8 vCPUs (Intel Xeon).", "NumPy and SciPy, dipolar sum over the spin density: 3 s on 8 vCPUs (Intel Xeon).", "r²SCAN single point with force-theorem magnetic anisotropy, continued from the converged state (11 atoms, 336 k-points, 2,688-point k-mesh for the non-self-consistent bands, spin-polarised): 3.6 min on 8 vCPUs (Intel Xeon).", "Together these used 32 vCPU-minutes."]}}